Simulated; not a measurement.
{"formula": "CeNbO4I", "space_group": "C2/m", "property": "plasma frequency and Fermi velocity", "method": {"name": "r²SCAN", "program": "The DFT code and BoltzTraP2 26.3.1", "known_error": "In our tests on 28 metals, its plasma frequencies missed the measured ones by 13% in the median and were mostly too high, most of all in the magnets Fe and FeSn, at 1.7 and 2.6 times the measured."}, "notes": ["BoltzTraP2 interpolated the bands from 1692 irreducible k-points. The sums over the Fermi surface are at 300 K, without spin–orbit coupling. The plasma frequency is Drude's, unscreened. All electrons are taken to have one mean free path λ, which isn't calculated. Correlations that make electrons heavier are left out.", "These are the figures of the magnetic order that is given, and can change much with that order.", "Where Ce's 4f states lie at the Fermi level, their correlation can make the real velocity and plasma frequency far lower.", "The remaining notes are on the crystal's structure and ground state.", "r²SCAN leaves the 4f electron of trivalent Ce at the Fermi level, which can make an insulator a metal. A partly filled 4f shell has several states in r²SCAN, and a calculation can end in one that is up to 0.1 eV per atom above the lowest.", "Without a U, r²SCAN can turn an insulating oxide or halide with moments into a metal.", "r²SCAN can give a metal moments that are too large, or that the real one lacks, and can choose the wrong order."], "caution": "Some of these results are doubtful; see the notes after them.", "values": {"plasma_frequency_eV": 1.84, "rms_fermi_velocity_1e5_m_per_s": 1.79, "resistivity_times_mean_free_path_1e-16_ohm_m2": 65.7, "lowest_plasma_frequency_eV": 0.14, "highest_plasma_frequency_eV": 3.14, "resistivity_times_mean_free_path_along_best_axis_1e-16_ohm_m2": 31.5, "resistivity_times_mean_free_path_along_worst_axis_1e-16_ohm_m2": 794, "spin_polarisation_of_current_percent": -81}, "structure": {"cell": {"a": 11.987, "b": 7.085, "c": 6.79, "beta": 108.77}, "sites": [["Ce", "4i", 0.2357, 0, 0.3573], ["Nb", "4i", 0.1192, 0, 0.7311], ["O", "4i", 0.046, 0, 0.3481], ["O", "4i", 0.1692, 0, 0.0153], ["O", "8j", 0.2009, 0.1959, 0.6514], ["I", "4i", 0.4985, 0, 0.7552]], "relaxed_in": "r²SCAN", "starting_structure": "a calculated one from the Alexandria database"}, "ground_state": {"method": "r²SCAN", "program": "dft", "energy_above_hull_meV_per_atom": 81, "magnetic_order": "ferromagnetic", "kind_of_order_is_decided_in_this_method": false}, "notes_on_the_results": {"notes": ["The plasma frequency is 3.14 eV along c, 0.52 normal to the bc plane and 0.14 along b, with a root mean square of 1.84.", "The resistivity times λ is 31.5 × 10⁻¹⁶ Ω m² along c, 79.2 normal to the bc plane and 794 along b, with a harmonic mean of 65.7.", "The mean plasma frequency is 0.57 eV for the majority spin and 1.75 eV for the minority spin, which add in squares. In these sums the two spins have 0.77 and 0.02 states per eV and atom, with root-mean-square velocities of 0.56 and 9.76 × 10⁵ m/s. With one relaxation time, the current's spin polarisation is 81%, in favour of the minority spin.", "A plasma frequency under 0.2 eV may be mostly the k-mesh's noise.", "Its free electrons move almost only along one direction. Such a metal often opens a gap by a Peierls distortion, which needs a larger cell or less symmetry than the relaxation allows.", "The remaining notes are on the crystal's structure and ground state.", "The magnetic order is undecided, since the lowest states are too close to rank with confidence."]}, "run_times": {"this_property": ["r²SCAN single point with band energies, 9 runs (14 atoms, 384 k-points, spin-polarised): from 45 s (bands at 84 k-points) to 2.2 min (bands at 564 k-points) on 16 vCPUs (Intel Xeon), summing to 12 min.", "BoltzTraP2, band interpolation and Boltzmann transport, 4 runs (14 atoms, 5 bands): from 4 s (84 irreducible k-points) to 14 s (1,692 irreducible k-points) on 4 vCPUs (AMD EPYC), summing to 29 s.", "Together these used 3.3 vCPU-hours."]}}